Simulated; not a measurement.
{"formula": "Y3Al4", "space_group": "Immm", "property": "optical response and colour of a metal", "method": {"name": "r²SCAN", "program": "dft", "known_error": "In our tests on 21 metals, its reflectance near 633 nm missed the measured one by 4 percentage points in the median, but by 19 to 28 in copper, TiN and AuAl₂, and in an earlier test by 38 in VN."}, "notes": ["The spectrum is that of independent particles, without local fields or spin–orbit coupling. The free electrons' damping isn't calculated, but taken as 0.1 eV. The transitions between bands are smeared by 0.1 eV, and their lifetimes, which would smooth peaks and dips, are left out.", "A reflectance is a flat surface's at normal incidence, and the colour is that of its mirror reflection in daylight. They and ε are means over polarisations. The film is free-standing and has that mean ε, and the sunlight is AM1.5G. The sphere is far smaller than the wavelength, and a value for a range is a mean over photon energy. The dip is the lowest clear local minimum from 390 to 750 nm, and its place is only rough.", "These are the figures of the magnetic order that is given, and can change much with that order. The plasma energy and colour can be far off if the moments are false.", "The lowest plasmon is taken as the first energy at which ε₁ rises through zero with an ε₂ under 2, or under 5 if that zero is sharp. The strongest peak of energy loss can lie far higher. Over 8 eV ε₁ often grazes zero, so the plasmon can be many eV wide, and another zero could have counted. Its energy hasn't been tested against measurement.", "The remaining notes are on the crystal's structure and ground state.", "r²SCAN can give a metal moments that are too large, or that the real one lacks, and can choose the wrong order."], "caution": "The crystal's structure or ground state is in some doubt; see the notes after the results.", "values": {"unscreened_plasma_energy_of_free_electrons_eV": 3.79, "least_unscreened_plasma_energy_over_polarisations_eV": 2.63, "polarisation_of_plasmon_and_onset": "along a", "lowest_plasmon_eV": 13.98, "interband_onset_eV": null, "reflectance_percent": {"450 nm": 45, "550 nm": 48, "633 nm": 52, "650 nm": 53}, "permittivity_at_633_nm": {"ε1": -0.54, "ε2": 16}, "dip_in_reflectance": {"wavelength_nm": 390, "reflectance_percent": 43}, "interband_ε2": {"0.5 eV": 36, "0.75 eV": 35, "1 eV": 23, "1.25 eV": 20, "1.5 eV": 21, "2 eV": 16, "3 eV": 12, "5 eV": 7.7}, "plasmonic_quality_−ε1/ε2_at_633_nm": 0.03, "colour_CIELAB": {"L*": 75, "a*": 2, "b*": 4, "C*": 4}, "sunlight_absorbed_by_an_opaque_piece_percent": 46, "daylight_through_a_10_nm_film_percent": 30, "width_of_hyperbolic_range_eV": 0.0, "absorption_of_a_small_sphere_in_water_um2_per_um3": {"400 to 700 nm": 17, "700 to 1350 nm": 6.0}, "mean_interband_ε2_from_800_to_2500_nm": 27}, "structure": {"cell": {"a": 3.698, "b": 4.456, "c": 19.596}, "sites": [["Y", "2a", 0, 0, 0], ["Y", "4j", 0.5, 0, 0.3061], ["Al", "4i", 0, 0, 0.4339], ["Al", "4j", 0.5, 0, 0.1388]], "relaxed_in": "r²SCAN", "starting_structure": "a calculated one from the Alexandria database"}, "ground_state": {"method": "r²SCAN", "program": "dft", "energy_above_hull_meV_per_atom": 26, "magnetic_order": "ferromagnetic", "kind_of_order_is_decided_in_this_method": false}, "notes_on_the_results": {"notes": ["The free electrons' plasma energy is 3.79 eV (5.0 along a, 3.4 along b and 2.6 along c). The plasmon is given for light polarised along a, where the crystal conducts best. With the transitions between bands, the lowest plasmon lies at 13.98 eV, where that polarisation's ε₁ rises through zero and ε₂, with the free electrons' part, is 0.12.", "Up to 8 eV, the mean ε₂ of the transitions between bands has a local peak of 15 at 3.7 eV. For light polarised along a, the ε₂ of the transitions between bands is already over 1 at 0.3 eV, the lowest energy that is looked at, so no onset is given. A clear window, in which it stays under 1 just above the plasmon, is looked for only where the plasmon lies under 5 eV.", "At 633 nm, by axis, ε is −6.4 + 14i along a, 1.4 + 20i along b and 3.4 + 15i along c. Depending on the polarisation, it reflects 59% along a, 53% along b and 46% along c, a contrast of 13 points.", "The absorption of a small sphere of it in water has no strong, clear peak between 0.5 and 5 eV, but rises to 70 μm² per μm³ by 5 eV. The sphere's plasmon needs ε₁ near −3.5 and a small ε₂.", "From 0.92 eV to 3.78 eV, ε₁ is negative for one polarisation and positive for another. But to count as hyperbolic it has to be larger in size than ε₂ in both, and no such range is 0.05 eV wide. Within that stretch it comes nearest at 1.28 eV, where ε is −13 + 25i along a, 9.6 + 18i along b and 5.9 + 19i along c.", "The remaining notes are on the crystal's structure and ground state.", "The magnetic order is undecided, since the lowest states are too close to rank with confidence."]}, "run_times": {"this_property": ["r²SCAN single point with independent-particle optics (7 atoms, 560 k-points, 61 empty bands, k·p interpolation between the k-points, spin-polarised): 7.1 min on 16 vCPUs (AMD EPYC)."]}}